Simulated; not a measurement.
{"formula": "SiP2O7", "space_group": "P6_3/m", "property": "vacancy", "of": {"defect": "Si vacancy", "charge": 0}, "method": {"name": "r²SCAN supercell, relaxed in a fixed cell", "program": "our DFT code", "known_error": "In 25 pure metals the vacancy's energy was 0.3 eV from the measured one on average and up to 1.1 eV off, and five vacancies other than O's in compounds with a gap were 0.2 to 1.1 eV too low; no alloy or metallic compound was checked, and of magnetic compounds only two oxides, whose O vacancies were 0.3 and 0.9 eV too high."}, "notes": ["It is in a supercell of 140 atoms that repeats every 12.0 Å.", "In the compound the chemical potential of Si is at most its element's, and wherever it is lower, the vacancy costs less by as much.", "Only the neutral defect was calculated, though in a crystal with a gap a charged one may cost less.", "The remaining notes are on the crystal's structure and ground state.", "A real form can lie above another if it is made at high pressure or temperature. DFT can also misrank two forms, as r²SCAN puts rutile above anatase, and hcp Co above bcc.", "The gap in r²SCAN is typically 20 to 30% too narrow, by our tests."], "caution": "Some of these results are doubtful; see the notes after them.", "structure": {"cell": {"a": 4.718, "c": 12.032}, "sites": [["Si", "2b", 0, 0, 0], ["P", "4f", "1/3", "2/3", 0.12], ["O", "2c", "1/3", "2/3", 0.25], ["O", "12i", 0.0637, 0.3298, 0.086]], "relaxed_in": "r²SCAN", "starting_structure": "a measured one from the Crystallography Open Database"}, "values": {"formation_energy_with_its_atom_put_in_its_element_eV": 17.1, "the_same_with_no_atom_moved_eV": 17.96, "element_as": "Si (space group Fd-3m)", "change_of_net_moment_muB": 4.0, "is_lower_by_another_search": true}, "ground_state": {"method": "r²SCAN", "program": "our DFT code", "energy_above_hull_meV_per_atom": 6, "magnetic_order": "none"}, "notes_on_the_results": {"notes": ["Those differ slightly, which adds to the error of any difference between the runs, and can by itself fail a check.", "Relaxing moves the nearest atoms: 6 O by between 0.20 Å inwards and 0.38 Å outwards. The only distance that shortens by 0.4 Å or more, to under 3.6 Å, is O–O, from 3.53 to 3.13 Å.", "The crystal's gap in r²SCAN is 6.99 eV, and the vacancy leaves 1.0 electrons in it, about 0.4 eV above the valence band, and 4.0 empty states in it, about 1.4 eV above the valence band. Further filled levels lie up to about 0.2 eV above the valence band.", "Many real oxides, nitrides and halides trap a hole on one or two anions beside a cation's vacancy, and a functional without exact exchange tends to spread it. So such a vacancy's empty levels may lie much deeper in the gap, and nothing here shows that it is a shallow acceptor.", "A learned potential (PET-OMat) gave DFT its first guess. It also pushed the atoms around this vacancy to look for other minima, and the lowest that it reached in that way led DFT to the form that counts. Such a search can miss a still lower one. Six further starting structures for DFT had a new bond or two between the vacancy's anions, or one anion moved into the empty site. Those gave no clearly lower form. Also relaxed: the same site from a starting structure with bonded anions, 0.06 eV higher (its largest move is O's 0.88 Å, its shortest new contact is O–O at 1.47 Å and its highest filled level lies about 0.8 eV above the valence band); the same site from a starting structure with bonded anions, 0.17 eV higher (its largest move is O's 0.85 Å, its shortest new contact is O–O at 1.48 Å and its highest filled level lies about 0.9 eV above the valence band); the same site from a starting structure with bonded anions, 0.20 eV higher (its largest move is O's 1.51 Å, its shortest new contact is O–O at 1.48 Å and its highest filled level lies about 0.6 eV above the valence band); the same site from its first guess, 0.60 eV higher; the same site from a starting structure with bonded anions, 0.83 eV higher; the same site from a starting structure with an anion in the empty site, 1.38 eV higher.", "Our separate study of its charges, by VASP in the same functional, gave the neutral vacancy 16.35 eV against its element. So a lower form may have been missed here, though that study's supercell and single k-point may account for a few tenths of an eV.", "The remaining notes are on the crystal's structure and ground state.", "The crystal's relaxation began in space group P6_3 with 20 atoms in the primitive cell, and ended within 0.03 Å of the higher symmetry of space group P6_3/m.", "The crystal lies 6 meV per atom above another structure of this formula, a measured one (COD 8103663) in space group P2_1/c."]}, "run_times": {"this_property": ["The learned potential PET-OMat, relaxations of a supercell with a vacancy (139 atoms, 1 defect position): 2.4 min on 16 vCPUs (AMD EPYC).", "Our DFT code, r²SCAN relaxation in a fixed cell, 14 runs (2×2×2 k-mesh): from 59 s (139 atoms, 10 steps) to 5.0 min (139 atoms, spin-polarised, 15 steps) on 16 vCPUs (AMD EPYC), summing to 38 min.", "Our DFT code, r²SCAN single point, 24 runs (139 atoms, spin-polarised): from 48 s (2×2×2 k-mesh) to 3.9 min (3×3×3 k-mesh) on 16 vCPUs (AMD EPYC), summing to 41 min.", "Our DFT code, r²SCAN single point, 2 runs (20 atoms): 8 s (56 k-points) and 13 s (189 k-points) on 4 vCPUs (AMD EPYC).", "Our DFT code, r²SCAN single point, 3 runs (139 atoms, 2×2×2 k-mesh, spin-polarised): 5.0 to 8.1 min each on 16 vCPUs (AMD EPYC), summing to 20 min.", "Our DFT code, r²SCAN single point, 2 runs (139 atoms, 2×2×2 k-mesh, spin-polarised): 51 to 70 min each on 32 vCPUs (Intel Xeon).", "Our DFT code, r²SCAN single point, with its SCF unconverged, 2 runs (139 atoms, 2×2×2 k-mesh, spin-polarised): 16 to 17 min each on 16 vCPUs (AMD EPYC).", "Together these used 100 vCPU-hours.", "Its runs, timed or not, include those on the perfect crystal, but not any shared ones behind its element's energy."]}}